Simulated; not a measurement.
{"formula": "Ca2MgPd3Sb4", "space_group": "P-4m2", "property": "plasma frequency and Fermi velocity", "method": {"name": "r²SCAN", "program": "The DFT code and BoltzTraP2 26.3.1", "known_error": "In our tests on 28 metals, its plasma frequencies missed the measured ones by 13% in the median and were mostly too high, most of all in the magnets Fe and FeSn, at 1.7 and 2.6 times the measured."}, "notes": ["BoltzTraP2 interpolated the bands from 594 irreducible k-points. The sums over the Fermi surface are at 300 K, without spin–orbit coupling. The plasma frequency is Drude's, unscreened. All electrons are taken to have one mean free path λ, which isn't calculated. Correlations that make electrons heavier are left out."], "values": {"plasma_frequency_eV": 3.34, "rms_fermi_velocity_1e5_m_per_s": 5.1, "resistivity_times_mean_free_path_1e-16_ohm_m2": 24.1, "lowest_plasma_frequency_eV": 1.92, "highest_plasma_frequency_eV": 3.86, "resistivity_times_mean_free_path_along_best_axis_1e-16_ohm_m2": 18.5, "resistivity_times_mean_free_path_along_worst_axis_1e-16_ohm_m2": 61.9}, "structure": {"cell": {"a": 4.413, "c": 11.905}, "sites": [["Ca", "2g", 0, 0.5, 0.2498], ["Mg", "1a", 0, 0, 0], ["Pd", "1b", 0.5, 0.5, 0], ["Pd", "2g", 0, 0.5, 0.6345], ["Sb", "1c", 0.5, 0.5, 0.5], ["Sb", "1d", 0, 0, 0.5], ["Sb", "2g", 0, 0.5, 0.8549]], "relaxed_in": "r²SCAN", "starting_structure": "a calculated one from the Alexandria database"}, "ground_state": {"method": "r²SCAN", "program": "dft", "energy_above_hull_meV_per_atom": 69, "magnetic_order": "none"}, "notes_on_the_results": {"notes": ["The plasma frequency is 3.86 eV in the ab plane and 1.92 along c, with a root mean square of 3.34. On their own k-mesh, these sums have 0.38 states per eV and atom at the Fermi level.", "The resistivity times λ is 18.5 × 10⁻¹⁶ Ω m² in the ab plane and 61.9 along c, with a harmonic mean of 24.1."]}, "run_times": {"this_property": ["r²SCAN single point with band energies (10 atoms, 196 k-points, bands at 45 k-points): 32 s on 4 vCPUs (AMD EPYC).", "r²SCAN single point with band energies, 6 runs (10 atoms, 196 k-points): from 11 s (bands at 105 k-points) to 67 s (bands at 320 k-points) on 16 vCPUs (AMD EPYC), summing to 3.4 min.", "BoltzTraP2, band interpolation and Boltzmann transport, 4 runs (10 atoms, 5 bands): from 3 s (45 irreducible k-points) to 8 s (594 irreducible k-points) on 4 vCPUs (Intel Xeon), summing to 19 s.", "Together these used 58 vCPU-minutes."]}}